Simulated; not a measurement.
{"formula": "LaSc2O2N", "space_group": "P-3m1", "property": "electric field gradients and quadrupole couplings", "method": {"name": "r²SCAN", "program": "dft", "known_error": "In our tests on 74 crystals, 83 quadrupole couplings of various elements lay typically 10% from the measured ones, and within 25% four times in five, though small ones can be far off."}, "notes": ["The gradients are for atoms at rest. Vzz is the tensor's principal value of largest size. A coupling is the size of eQVzz/h, for the isotope's tabulated quadrupole moment Q (Stone, IAEA, INDC(NDS)-0833, 2021)."], "caution": "Some of these results are doubtful; see the notes after them.", "structure": {"cell": {"a": 3.234, "c": 8.541}, "sites": [["La", "1a", 0, 0, 0], ["Sc", "2d", "1/3", "2/3", 0.3509], ["O", "2d", "1/3", "2/3", 0.783], ["N", "1b", 0, 0, 0.5]], "relaxed_in": "r²SCAN", "starting_structure": "a calculated one from the Open Quantum Materials Database"}, "values": {"sites": {"La": {"Vzz_1e21_V_per_m2": -21.7, "asymmetry": 0.0, "isotope": "139La", "quadrupole_coupling_size_MHz": 108, "highest_NQR_line_MHz": 23.2}, "Sc": {"Vzz_1e21_V_per_m2": 1.1, "asymmetry": 0.0, "Vzz_axis": "along c", "isotope": "45Sc", "quadrupole_coupling_size_MHz": 5.86, "highest_NQR_line_MHz": 1.26}, "O": {"Vzz_1e21_V_per_m2": -0.23, "asymmetry": 0.0, "isotope": "17O", "quadrupole_coupling_size_MHz": 0.141, "highest_NQR_line_MHz": 0.042}, "N": {"Vzz_1e21_V_per_m2": -0.49, "asymmetry": 0.0, "isotope": "14N", "quadrupole_coupling_size_MHz": 0.24, "highest_NQR_line_MHz": 0.18}}}, "ground_state": {"method": "r²SCAN", "program": "dft", "energy_above_hull_meV_per_atom": 55, "magnetic_order": "none"}, "notes_on_the_results": {"notes": ["At La, O and N, a coarser mesh of k-points may change the gradient by up to a quarter, or by 0.04 × 10²¹ V/m² where it is small."]}, "run_times": {"this_property": ["r²SCAN single point with electric field gradients (6 atoms, 6,250 k-points): 12 s on 16 vCPUs (AMD EPYC).", "r²SCAN single point with electric field gradients (6 atoms, 3,087 k-points): 21 s on 4 vCPUs (AMD EPYC).", "Together these used 4.6 vCPU-minutes."]}}